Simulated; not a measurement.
{"formula": "LaP5O14", "space_group": "P2_1/c", "property": "vacancy", "of": {"defect": "La vacancy", "charge": 0}, "method": {"name": "r²SCAN supercell, relaxed in a fixed cell", "program": "dft", "known_error": "In 25 pure metals the vacancy's energy was 0.3 eV from the measured one on average and up to 1.1 eV off, and five vacancies other than O's in compounds with a gap were 0.2 to 1.1 eV too low; no alloy or metallic compound was checked, and of magnetic compounds only two oxides, whose O vacancies were 0.3 and 0.9 eV too high."}, "notes": ["It is in a supercell of 80 atoms that repeats every 8.8 Å.", "In the compound the chemical potential of La is at most its element's, and wherever it is lower, the vacancy costs less by as much.", "Only the neutral defect was calculated, though in a crystal with a gap a charged one may cost less.", "The remaining notes are on the crystal's structure and ground state.", "The gap in r²SCAN is typically 20 to 30% too narrow, by our tests."], "caution": "Some of these results are doubtful; see the notes after them.", "structure": {"cell": {"a": 8.828, "b": 9.157, "c": 13.162, "beta": 90.67}, "sites": [["La", "4e", 0.2233, 0.1896, 0.0016], ["P", "4e", 0.0102, 0.5081, 0.7071], ["P", "4e", 0.1874, 0.7485, 0.4996], ["P", "4e", 0.2528, 0.5481, 0.1639], ["P", "4e", 0.2767, 0.5521, 0.8376], ["P", "4e", 0.4919, 0.0025, 0.8226], ["O", "4e", 0.0351, 0.6844, 0.992], ["O", "4e", 0.0824, 0.1187, 0.8466], ["O", "4e", 0.0866, 0.1125, 0.1539], ["O", "4e", 0.0882, 0.5665, 0.2043], ["O", "4e", 0.1328, 0.5989, 0.7741], ["O", "4e", 0.211, 0.589, 0.498], ["O", "4e", 0.27, 0.0935, 0.3831], ["O", "4e", 0.2747, 0.6915, 0.1007], ["O", "4e", 0.2824, 0.0877, 0.6087], ["O", "4e", 0.2971, 0.682, 0.9139], ["O", "4e", 0.3605, 0.5793, 0.2563], ["O", "4e", 0.4144, 0.582, 0.767], ["O", "4e", 0.4171, 0.1143, 0.1295], ["O", "4e", 0.4236, 0.1207, 0.883]], "relaxed_in": "r²SCAN", "starting_structure": "a calculated one from the Materials Project"}, "values": {"formation_energy_with_its_atom_put_in_its_element_eV": 19.32, "the_same_with_no_atom_moved_eV": 19.8, "element_as": "double hcp La (space group P6_3/mmc)", "change_of_net_moment_muB": 3.0}, "ground_state": {"method": "r²SCAN", "program": "dft", "energy_above_hull_meV_per_atom": 0, "magnetic_order": "none"}, "notes_on_the_results": {"notes": ["Those differ slightly, which adds to the error of any difference between the runs, and can by itself fail a check.", "Relaxing moves the nearest atoms: 8 O by between 0.15 Å inwards and 0.25 Å outwards. The distances that shorten by 0.4 Å or more, to under 3.6 Å, are 1 O–O from 2.87 to 2.36 Å, 1 O–P from 3.97 to 3.45 Å, 1 O–O from 3.46 to 3.04 Å, 1 O–O from 3.56 to 3.07 Å, 1 O–O from 3.60 to 3.19 Å and 2 O–O from 3.72 to 3.26 Å.", "The crystal's gap in r²SCAN is 6.04 eV, and the vacancy leaves 1.0 electrons in it, about 0.4 eV above the valence band, and 3.0 empty states in it, about 0.7 eV above the valence band (from 0.3 to 1.0 eV in this cell). Further empty levels lie down to about 0.2 eV under the conduction band, and further filled levels lie up to about 0.1 eV above the valence band.", "Many real oxides, nitrides and halides trap a hole on one or two anions beside a cation's vacancy, and a functional without exact exchange tends to spread it. So such a vacancy's empty levels may lie much deeper in the gap, and nothing here shows that it is a shallow acceptor.", "A learned potential (PET-OMat) gave DFT its first guess. It also pushed the atoms around this vacancy to look for other minima, and the lowest that it reached in that way led DFT to a higher form. From the undistorted crystal, DFT reached the same energy. Eight further starting structures for DFT had a new bond between two of the vacancy's anions, or one anion moved into the empty site. Those gave no clearly lower form. Also relaxed: the same site from a pushed guess, 0.06 eV higher (its largest move is O's 0.55 Å); the same site from a starting structure with an anion in the empty site, 0.18 eV higher (its largest move is O's 1.13 Å, its shortest new contact is O–O at 1.47 Å and its highest filled level lies about 0.6 eV above the valence band); the same site from a starting structure with an anion in the empty site, 0.31 eV higher (its largest move is O's 1.75 Å, its shortest new contact is O–O at 1.36 Å and its highest filled level lies about 0.9 eV above the valence band); the same site from a starting structure with an anion in the empty site, 0.35 eV higher; the same site from a starting structure with an anion in the empty site, 2.93 eV higher."]}, "run_times": {"this_property": ["The learned potential PET-OMat, relaxations of a supercell with a vacancy (79 atoms, 1 defect position): 4.2 min on 16 vCPUs (AMD EPYC).", "r²SCAN relaxation in a fixed cell, 23 runs (6 k-points): from 30 s (80 atoms, 9 steps) to 1.7 min (79 atoms, spin-polarised, 14 steps) on 16 vCPUs (AMD EPYC), summing to 28 min.", "r²SCAN single point, 32 runs: from 10 s (80 atoms, 6 k-points) to 73 s (79 atoms, 18 k-points, spin-polarised) on 16 vCPUs (AMD EPYC), summing to 17 min.", "r²SCAN single point, 10 runs (79 atoms, 6 k-points, spin-polarised): 2.0 to 12 min each on 16 vCPUs, summing to 40 min.", "Together these used 24 vCPU-hours.", "Its runs, timed or not, include those on the perfect crystal, but not any shared ones behind its element's energy."]}}